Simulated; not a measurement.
{"formula": "MgF2", "space_group": "I4_1/amd", "property": "band gap", "method": {"name": "HSE06, without phonons or spin–orbit coupling, but for the values that name the coupling", "program": "dft"}, "notes": ["HSE06's band edges were sought on its k-mesh, at points where the ground state's bands lie at or near their edges, and where its own levels pointed to a narrower gap. So a place that symmetry doesn't fix is usually taken from those bands, and is only rough.", "Coordinates of k are in the reciprocal axes of the conventional cell."], "structure": {"origin_choice": 2, "cell": {"a": 3.879, "c": 9.546}, "sites": [["Mg", "4a", 0, 0.75, 0.125], ["F", "8e", 0, 0.25, 0.0861]], "relaxed_in": "r²SCAN", "starting_structure": "a calculated one from the Alexandria database"}, "values": {"band_gap_eV": 9.45, "gap_type": "indirect", "valence_top_at": "near k = (0.46, 0.46, 0)", "conduction_bottom_at": "Γ", "least_direct_gap_eV": 9.78, "least_direct_gap_at": "Γ", "band_gap_with_spin_orbit_eV": 9.45}, "measured": ["Measured on MgF2 (P42/mnm): band gap 12.4 eV (reflectance).", "Measured on MgF2 (P42/mnm): band gap 12.2 eV.", "Measured on MgF2 (P42/mnm): optical gap 11.8 eV (single crystal, approximate one-photon absorption edge)."], "ground_state": {"method": "r²SCAN", "program": "dft", "energy_above_hull_meV_per_atom": 41, "band_gap_eV": 8.03, "magnetic_order": "none"}, "notes_on_the_results": {"notes": ["Spin–orbit coupling doesn't change the gap in r²SCAN on this structure, and so is taken not to change HSE06's.", "The remaining notes are on the crystal's structure and ground state.", "The crystal lies 41 meV per atom above another structure of this formula, one from the Materials Project in space group P4_2/mnm."], "on_the_method": {"known_error": "In our tests on 19 halides to which it gave over 6 eV, HSE06 was 2 eV narrower than the measured gap on average."}}, "run_times": {"this_property": ["HSE06 single point with band energies (6 atoms, 75 k-points, bands at 5 k-points): 10 s on 16 vCPUs (AMD EPYC).", "r²SCAN+SOC single point with band energies (6 atoms, 147 k-points, with a search for the band edges over many further k-points): 7 s on 16 vCPUs (AMD EPYC).", "Together these used 4.5 vCPU-minutes.", "Of these, the runs added for a study of the band edges with spin–orbit coupling (methods run: r²SCAN+SOC) used 1.9 vCPU-minutes.", "A calculation may also rest on runs that weren't added for it."]}}